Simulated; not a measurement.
{"series": "recombinative desorption, as the site changes (reaction: CH₃* + H* → CH₄(g); crystal: Si; face: (001)-2×1; cover of the other sites: H; site's atoms: Si and Ge)", "what_changes": "the site", "about": "These values are gathered from the members' own records, and the series may have further members that aren't given here. A pair of members is compared in the methods that have both. The methods disagree on it if two put it in opposite orders, each by more than any stated margin, and it's otherwise too close to tell if one is within that margin. Signs are counted likewise. A percentage is null where the mean size is within the margin. Agreement between methods doesn't show that they're right.", "quantities": [{"quantity": "the barrier from the lowest earlier minimum on the surface to the saddle, in eV", "methods_and_checks": ["Plane-wave PAW DFT on slabs in the DFT code, with no zero-point terms. A learned potential proposed the structures, r²SCAN+rVV10 converged them, and any other method is a single point on those. This sort of step missed our check against measurements. Against 6 measured barriers to the desorption of H₂ from Si, Ge and diamond, and of HCl and HBr from Ge, with zero-point terms added and the lowest of our mechanisms for each, r²SCAN+rVV10 was off by 0.33 eV on average (15% of their mean size), and too high in 4. On the same structures the error was 0.34 eV (15%) in HSE06-D3(BJ), 0.43 eV (19%) in rev-vdW-DF2, 0.49 eV (21%) in RPBE. Of 8 differences over 0.3 eV between those cases, r²SCAN+rVV10 had the right sign in 8, and was off by 0.63 eV (39%) on average. Most of the references rest on desorption peaks with an assumed prefactor, and are uncertain by about 15%. The largest misses, on diamond, are each for one mechanism. RPBE has no dispersion term, so can put a state that dispersion binds, as it does a large adsorbed molecule, far too high. The methods' agreement is therefore also counted without it. A value “on a cluster” is a hybrid's on the slab, corrected to the named method on a cluster that is cut from it, and so isn't independent of that hybrid's."], "members": [{"member": "at neighbouring atoms of two dimers in one row (Si–CH₃ and Ge–H)", "note": "Its own record lists a doubt.", "r²SCAN+rVV10": 2.76, "CCSD(T) on a cluster": 3.08, "HSE06-D3(BJ)": 2.8, "rev-vdW-DF2": 2.53, "RPBE": 2.58, "ωB97M-V on a cluster": 3.09}, {"member": "at the two atoms of one dimer (Si–CH₃ and Ge–H)", "note": "Its own record lists a doubt.", "r²SCAN+rVV10": 2.56, "CCSD(T) on a cluster": 2.83, "HSE06-D3(BJ)": 2.57, "rev-vdW-DF2": 2.36, "RPBE": 2.39, "ωB97M-V": 2.86}], "agreement": {"margin": 0.03, "all methods but CCSD(T) on a cluster and RPBE and ωB97M-V on a cluster": {"on_each_member's_sign": {"agree": 2, "disagree": 0}, "on_each_pair's_order": {"agree": 1, "disagree": 0}}, "all methods": {"on_each_member's_sign": {"agree": 2, "disagree": 0}, "on_each_pair's_order": {"agree": 1, "disagree": 0}}, "HSE06-D3(BJ) against r²SCAN+rVV10": {"on_each_member's_sign": {"agree": 2, "disagree": 0}, "on_each_pair's_order": {"agree": 1, "disagree": 0}, "mean_difference": 0.025, "mean_absolute_difference_as_percent_of_the_mean_size": 0.9, "mean_absolute_difference_in_changes_between_members_as_percent_of_their_mean_size": 15.0}, "rev-vdW-DF2 against r²SCAN+rVV10": {"on_each_member's_sign": {"agree": 2, "disagree": 0}, "on_each_pair's_order": {"agree": 1, "disagree": 0}, "mean_difference": -0.215, "mean_absolute_difference_as_percent_of_the_mean_size": 8.1, "mean_absolute_difference_in_changes_between_members_as_percent_of_their_mean_size": 15.0}, "CCSD(T) on a cluster against r²SCAN+rVV10": {"on_each_member's_sign": {"agree": 2, "disagree": 0}, "on_each_pair's_order": {"agree": 1, "disagree": 0}, "mean_difference": 0.295, "mean_absolute_difference_as_percent_of_the_mean_size": 11.1, "mean_absolute_difference_in_changes_between_members_as_percent_of_their_mean_size": 25.0}, "RPBE against r²SCAN+rVV10": {"on_each_member's_sign": {"agree": 2, "disagree": 0}, "on_each_pair's_order": {"agree": 1, "disagree": 0}, "mean_difference": -0.175, "mean_absolute_difference_as_percent_of_the_mean_size": 6.6, "mean_absolute_difference_in_changes_between_members_as_percent_of_their_mean_size": 5.0}}}, {"quantity": "the largest rise on the whole way from the reactants to the products, any desorption included, in eV", "methods_and_checks": ["Plane-wave PAW DFT on slabs in the DFT code, with no zero-point terms. A learned potential proposed the structures, r²SCAN+rVV10 converged them, and any other method is a single point on those. This sort of step missed our check against measurements. Against 6 measured barriers to the desorption of H₂ from Si, Ge and diamond, and of HCl and HBr from Ge, with zero-point terms added and the lowest of our mechanisms for each, r²SCAN+rVV10 was off by 0.33 eV on average (15% of their mean size), and too high in 4. On the same structures the error was 0.34 eV (15%) in HSE06-D3(BJ), 0.43 eV (19%) in rev-vdW-DF2, 0.49 eV (21%) in RPBE. Of 8 differences over 0.3 eV between those cases, r²SCAN+rVV10 had the right sign in 8, and was off by 0.63 eV (39%) on average. Most of the references rest on desorption peaks with an assumed prefactor, and are uncertain by about 15%. The largest misses, on diamond, are each for one mechanism. RPBE has no dispersion term, so can put a state that dispersion binds, as it does a large adsorbed molecule, far too high. The methods' agreement is therefore also counted without it. A value “on a cluster” is a hybrid's on the slab, corrected to the named method on a cluster that is cut from it, and so isn't independent of that hybrid's."], "members": [{"member": "at neighbouring atoms of two dimers in one row (Si–CH₃ and Ge–H)", "note": "Its own record lists a doubt.", "r²SCAN+rVV10": 2.76, "CCSD(T) on a cluster": 3.08, "HSE06-D3(BJ)": 2.8, "rev-vdW-DF2": 2.53, "RPBE": 2.58, "ωB97M-V on a cluster": 3.09}, {"member": "at the two atoms of one dimer (Si–CH₃ and Ge–H)", "note": "Its own record lists a doubt.", "r²SCAN+rVV10": 2.56, "CCSD(T) on a cluster": 2.83, "HSE06-D3(BJ)": 2.57, "rev-vdW-DF2": 2.36, "RPBE": 2.39, "ωB97M-V": 2.86}], "agreement": {"margin": 0.03, "all methods but CCSD(T) on a cluster and RPBE and ωB97M-V on a cluster": {"on_each_member's_sign": {"agree": 2, "disagree": 0}, "on_each_pair's_order": {"agree": 1, "disagree": 0}}, "all methods": {"on_each_member's_sign": {"agree": 2, "disagree": 0}, "on_each_pair's_order": {"agree": 1, "disagree": 0}}, "HSE06-D3(BJ) against r²SCAN+rVV10": {"on_each_member's_sign": {"agree": 2, "disagree": 0}, "on_each_pair's_order": {"agree": 1, "disagree": 0}, "mean_difference": 0.025, "mean_absolute_difference_as_percent_of_the_mean_size": 0.9, "mean_absolute_difference_in_changes_between_members_as_percent_of_their_mean_size": 15.0}, "rev-vdW-DF2 against r²SCAN+rVV10": {"on_each_member's_sign": {"agree": 2, "disagree": 0}, "on_each_pair's_order": {"agree": 1, "disagree": 0}, "mean_difference": -0.215, "mean_absolute_difference_as_percent_of_the_mean_size": 8.1, "mean_absolute_difference_in_changes_between_members_as_percent_of_their_mean_size": 15.0}, "CCSD(T) on a cluster against r²SCAN+rVV10": {"on_each_member's_sign": {"agree": 2, "disagree": 0}, "on_each_pair's_order": {"agree": 1, "disagree": 0}, "mean_difference": 0.295, "mean_absolute_difference_as_percent_of_the_mean_size": 11.1, "mean_absolute_difference_in_changes_between_members_as_percent_of_their_mean_size": 25.0}, "RPBE against r²SCAN+rVV10": {"on_each_member's_sign": {"agree": 2, "disagree": 0}, "on_each_pair's_order": {"agree": 1, "disagree": 0}, "mean_difference": -0.175, "mean_absolute_difference_as_percent_of_the_mean_size": 6.6, "mean_absolute_difference_in_changes_between_members_as_percent_of_their_mean_size": 5.0}}}, {"quantity": "the reaction energy, in eV", "methods_and_checks": ["Plane-wave PAW DFT on slabs in the DFT code, with no zero-point terms. A learned potential proposed the structures, r²SCAN+rVV10 converged them, and any other method is a single point on those. This sort of step missed our check against measurements. Against 6 measured barriers to the desorption of H₂ from Si, Ge and diamond, and of HCl and HBr from Ge, with zero-point terms added and the lowest of our mechanisms for each, r²SCAN+rVV10 was off by 0.33 eV on average (15% of their mean size), and too high in 4. On the same structures the error was 0.34 eV (15%) in HSE06-D3(BJ), 0.43 eV (19%) in rev-vdW-DF2, 0.49 eV (21%) in RPBE. Of 8 differences over 0.3 eV between those cases, r²SCAN+rVV10 had the right sign in 8, and was off by 0.63 eV (39%) on average. Most of the references rest on desorption peaks with an assumed prefactor, and are uncertain by about 15%. The largest misses, on diamond, are each for one mechanism. RPBE has no dispersion term, so can put a state that dispersion binds, as it does a large adsorbed molecule, far too high. The methods' agreement is therefore also counted without it. A value “on a cluster” is a hybrid's on the slab, corrected to the named method on a cluster that is cut from it, and so isn't independent of that hybrid's."], "members": [{"member": "at neighbouring atoms of two dimers in one row (Si–CH₃ and Ge–H)", "note": "Its own record lists a doubt.", "r²SCAN+rVV10": 1.79, "HSE06-D3(BJ)": 1.82, "rev-vdW-DF2": 1.71, "RPBE": 1.35}, {"member": "at the two atoms of one dimer (Si–CH₃ and Ge–H)", "note": "Its own record lists a doubt.", "r²SCAN+rVV10": 1.62, "CCSD(T) on a cluster": 1.69, "HSE06-D3(BJ)": 1.61, "rev-vdW-DF2": 1.34, "RPBE": 1.0, "ωB97M-V": 1.77}], "agreement": {"margin": 0.03, "all methods but RPBE and CCSD(T) on a cluster": {"on_each_member's_sign": {"agree": 2, "disagree": 0}, "on_each_pair's_order": {"agree": 1, "disagree": 0}}, "all methods": {"on_each_member's_sign": {"agree": 2, "disagree": 0}, "on_each_pair's_order": {"agree": 1, "disagree": 0}}, "HSE06-D3(BJ) against r²SCAN+rVV10": {"on_each_member's_sign": {"agree": 2, "disagree": 0}, "on_each_pair's_order": {"agree": 1, "disagree": 0}, "mean_difference": 0.01, "mean_absolute_difference_as_percent_of_the_mean_size": 1.2, "mean_absolute_difference_in_changes_between_members_as_percent_of_their_mean_size": 23.5}, "rev-vdW-DF2 against r²SCAN+rVV10": {"on_each_member's_sign": {"agree": 2, "disagree": 0}, "on_each_pair's_order": {"agree": 1, "disagree": 0}, "mean_difference": -0.18, "mean_absolute_difference_as_percent_of_the_mean_size": 10.6, "mean_absolute_difference_in_changes_between_members_as_percent_of_their_mean_size": 117.6}, "RPBE against r²SCAN+rVV10": {"on_each_member's_sign": {"agree": 2, "disagree": 0}, "on_each_pair's_order": {"agree": 1, "disagree": 0}, "mean_difference": -0.53, "mean_absolute_difference_as_percent_of_the_mean_size": 31.1, "mean_absolute_difference_in_changes_between_members_as_percent_of_their_mean_size": 105.9}}}]}